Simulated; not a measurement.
{"material": "amorphous SiO₂/largely crystalline HfO₂ with an oxide layer of Cs, at 3.6×10¹⁴ cations/cm²", "family": "thinner and thicker dipole layers between amorphous silica and largely crystalline hafnia", "design": {"dopant": "Cs", "codopant": null, "share": 50, "cations": 4}, "added_cations_1e14_per_cm2": {"Cs": 3.63}, "method": "Learned potentials made this structure. NEP89 quenched the two films, and PET-MAD relaxed them, and then, with every mass set to 25 u, melted the middle of the stack at 5000 K, held it at 3200 K for 4.5 ps, cooled it to 1400 K in 9 ps and then to 100 K, and relaxed it. r²SCAN at 500 eV (PAW, Γ point, dipole correction) then relaxed it for up to 12 steps, towards 0.12 eV/Å. Atoms tagged 0 stayed where the potentials put them, and those tagged 2 moved as one body. The undoped stacks' and crystalline oxides' values were calculated beforehand in the DFT code, with the same PAW files. A threshold shift is the vacuum step of a blank, which is the same stack with a layer of HfO₂, less this stack's. The blank's layer has as many cations as this one. What HSE06 adds to the blank is taken from a blank with eight. No cell was tested for whether bonds still join the silica to the hafnia.", "check_against_measurements": "At this dose the method failed its check. With La, Al and Y, mean shifts from the blank were 0.165 V off, where predicting no shift gives 0.166, though the three came out in the measured order. From the stack with no layer, which wasn't the check's zero, they were 0.05 V off. The measured values were interpolated or scaled from other doses, and the other elements and quantities are unchecked at this one. No measured shift was compared for Cs.", "limits": "There is no silicon channel, gate metal or fixed charge, and the layer was put at the interface by hand. The potentials have no explicit long-range electrostatics. PET-MAD's energies favour large dipoles more than r²SCAN's do, so it probably exaggerates differences between layers. The slab's free faces can set its gap. The melt's height is fixed by an assumed volume for each oxide, which the added thickness mostly repeats.", "note": "This is one small glass. Its step scatters from glass to glass by 0.6 to 1.2 V, depending on the layer, so only the mean of many is a prediction. A state's shares are as the DFT code divides it among the atoms, and another division would give other shares.", "zero_of_the_shifts": "The blank only adds HfO₂ to HfO₂, which should shift nothing, yet its vacuum step lies 0.21 ± 0.05 V from that of the stack with no layer, for an unknown cause. So the zero of these shifts is unsure by about that much, and those from the blank were mostly more negative than the measured ones.", "threshold_shift_of_all_cells_V": {"mean": -1.535, "standard_error": 0.116, "cells": 126, "mean_from_the_stack_with_no_layer": -1.317}, "r2SCAN": {"vacuum_step_hafnia_less_silica_eV": -1.53, "slab_gap_eV": 3.422, "highest_filled_state_shares": {"O": 0.9, "Si": 0.06, "Hf": 0.0, "Cs": 0.04}, "lowest_empty_state_shares": {"O": 0.39, "Si": 0.0, "Hf": 0.61, "Cs": 0.0}, "threshold_shift_V": -0.069, "largest_force_left_eV_per_angstrom": 0.051, "dopants": {"Cs": {"effective_coordination_number": 6.03, "oxygen_bond_angstrom": 3.121, "share_of_its_oxygens_on_Si": 0.65, "share_of_its_oxygens_on_Hf": 0.61}}, "Si_O_Si_bridges": 44, "oxygens_on_one_Si": 8, "O_O_bonds": 0}, "structure_from_the_learned_potentials": {"cell_angstrom": [10.5, 10.5, 29.0], "elements": "O O Si O O Si O Si Si O O O Si O O O O O O O O O O Si O O O O O Si Si O Si Si O O O O Si O O O O Si Si O Si Si Si O O Si Si O Si O O O Si O O O Si O Si O O Si O O O Si O O Hf O O O Hf O Hf O O O O O O Hf O O Hf O O O O O Hf O Hf O Hf O Hf O Hf Hf O Hf Hf Hf O Hf O O Hf O O Hf O Hf O Hf O O O O O O O O Hf Hf O Hf O O O O Hf O Hf O O O Cs Cs O Cs O Cs", "tags": "101110010000011110111100011001100101111000100010100000101101001000011010121221211211122112111121122211222212222121212122112212211112111222211212111111", "positions_angstrom": [[4.704, 8.74, 11.968], [4.267, 9.809, 9.021], [8.816, 2.985, 15.098], [0.956, 3.955, 11.993], [9.728, 3.499, 13.843], [1.011, 0.326, 6.974], [6.202, 9.382, 7.1], [8.722, 0.6, 11.957], [4.406, 6.244, 7.442], [1.91, 1.123, 5.872], [3.037, 5.492, 7.833], [6.726, 3.792, 5.413], [10.164, 8.204, 6.861], [0.909, 6.372, 10.397], [10.033, 1.598, 12.017], [9.385, 1.553, 15.636], [8.838, 3.858, 11.399], [7.624, 4.59, 7.831], [2.256, 7.88, 12.287], [8.446, 10.46, 13.407], [3.367, 2.988, 11.808], [2.632, 10.165, 11.062], [8.337, 10.475, 8.091], [10.288, 6.881, 9.402], [7.386, 8.302, 9.14], [1.933, 3.895, 9.574], [8.86, 9.919, 10.846], [5.408, 3.419, 7.694], [9.9, 5.67, 8.396], [3.202, 9.227, 12.297], [5.939, 8.232, 12.918], [10.489, 1.35, 7.679], [3.357, 1.663, 6.399], [2.3, 6.947, 10.922], [8.288, 2.269, 6.759], [3.224, 2.084, 18.415], [7.19, 8.305, 11.898], [3.069, 5.573, 11.286], [8.12, 8.469, 10.6], [9.252, 4.658, 5.909], [2.946, 2.609, 7.68], [0.332, 9.541, 6.248], [3.297, 9.822, 13.84], [2.288, 4.052, 8.008], [7.985, 3.82, 6.441], [8.599, 2.178, 9.395], [7.825, 2.871, 10.611], [4.647, 9.438, 7.48], [2.742, 9.621, 9.495], [0.233, 6.815, 6.226], [1.908, 10.267, 8.198], [6.268, 4.406, 8.684], [8.918, 1.454, 7.997], [4.84, 5.424, 6.077], [2.404, 4.004, 11.138], [10.433, 8.205, 8.475], [2.65, 7.994, 9.712], [6.548, 3.759, 10.136], [7.622, 9.087, 7.754], [9.164, 7.25, 10.531], [4.16, 0.255, 6.627], [5.475, 5.844, 8.651], [10.064, 3.232, 12.277], [4.175, 7.852, 7.233], [10.364, 5.351, 6.864], [8.543, 8.26, 6.701], [1.026, 4.237, 7.007], [4.471, 9.64, 15.031], [4.806, 0.502, 15.87], [4.233, 2.712, 5.483], [7.457, 1.616, 11.589], [5.255, 3.833, 6.098], [7.9, 4.565, 19.15], [6.682, 0.74, 23.527], [6.837, 2.669, 19.436], [6.685, 4.239, 23.537], [1.431, 0.738, 23.528], [7.31, 2.488, 14.691], [2.727, 9.48, 23.158], [0.376, 2.485, 17.81], [6.564, 6.043, 19.474], [9.452, 2.488, 21.768], [3.522, 4.23, 16.186], [8.846, 4.192, 16.153], [8.608, 10.394, 19.228], [9.124, 7.74, 23.58], [6.73, 5.986, 21.575], [4.168, 4.08, 17.907], [5.482, 4.197, 19.934], [6.727, 9.49, 21.57], [1.225, 6.02, 19.35], [0.742, 0.749, 19.903], [5.173, 6.044, 17.939], [7.79, 7.508, 18.987], [6.731, 2.496, 21.573], [0.108, 5.716, 17.776], [9.527, 4.041, 18.042], [1.479, 5.984, 21.575], [2.729, 2.484, 23.161], [6.683, 7.741, 23.528], [7.411, 0.501, 14.968], [5.774, 0.819, 19.8], [7.978, 9.486, 23.154], [4.199, 9.482, 21.768], [0.065, 0.738, 22.054], [7.98, 2.486, 23.158], [5.664, 2.578, 17.79], [7.979, 5.987, 23.16], [2.728, 5.982, 23.163], [0.064, 7.737, 22.054], [3.872, 7.734, 23.585], [4.682, 0.728, 17.995], [3.877, 4.232, 23.587], [5.799, 9.44, 17.924], [5.313, 7.734, 22.057], [0.321, 7.773, 19.973], [4.202, 5.984, 21.774], [9.522, 0.636, 17.598], [1.431, 7.734, 23.53], [0.068, 4.237, 22.058], [2.607, 4.493, 19.139], [1.409, 9.376, 19.276], [9.124, 0.734, 23.579], [9.45, 9.488, 21.762], [5.351, 7.766, 19.944], [3.872, 0.729, 23.581], [1.482, 2.494, 21.574], [5.835, 6.944, 13.77], [0.176, 4.16, 19.927], [3.332, 9.822, 18.666], [4.323, 7.98, 18.045], [5.318, 4.236, 22.062], [4.085, 8.434, 16.03], [1.558, 2.584, 19.416], [2.481, 7.416, 18.571], [4.204, 2.486, 21.774], [1.477, 9.485, 21.571], [9.127, 4.235, 23.581], [5.313, 0.734, 22.055], [0.484, 9.78, 17.622], [7.08, 9.296, 19.474], [1.434, 4.236, 23.536], [8.082, 10.116, 16.533], [9.452, 5.987, 21.771], [8.065, 7.15, 15.919], [5.407, 4.244, 13.246], [5.926, 9.517, 14.151], [1.948, 6.374, 15.123], [8.389, 2.266, 18.3], [2.173, 2.15, 14.575]]}, "structure_after_r2SCAN": {"cell_angstrom": [10.5, 10.5, 29.0], "elements": "O O Si O O Si O Si Si O O O Si O O O O O O O O O O Si O O O O O Si Si O Si Si O O O O Si O O O O Si Si O Si Si Si O O Si Si O Si O O O Si O O O Si O Si O O Si O O O Si O O Hf O O O Hf O Hf O O O O O O Hf O O Hf O O O O O Hf O Hf O Hf O Hf O Hf Hf O Hf Hf Hf O Hf O O Hf O O Hf O Hf O Hf O O O O O O O O Hf Hf O Hf O O O O Hf O Hf O O O Cs Cs O Cs O Cs", "tags": "101110010000011110111100011001100101111000100010100000101101001000011010121221211211122112111121122211222212222121212122112212211112111222211212111111", "positions_angstrom": [[4.675, 8.786, 11.834], [4.267, 9.809, 9.021], [8.681, 3.048, 14.948], [0.921, 3.99, 11.948], [9.676, 3.575, 13.77], [1.011, 0.326, 6.974], [6.202, 9.382, 7.1], [8.717, 0.6, 11.927], [4.406, 6.244, 7.442], [1.91, 1.123, 5.872], [3.037, 5.492, 7.833], [6.726, 3.792, 5.413], [10.164, 8.204, 6.861], [0.915, 6.382, 10.389], [10.01, 1.625, 11.989], [9.261, 1.637, 15.517], [8.795, 3.872, 11.349], [7.624, 4.59, 7.831], [2.261, 7.895, 12.233], [8.441, 10.442, 13.365], [3.311, 2.948, 11.778], [2.558, 10.185, 10.992], [8.337, 10.475, 8.091], [10.288, 6.881, 9.402], [7.386, 8.302, 9.14], [1.909, 3.897, 9.56], [8.888, 9.916, 10.823], [5.408, 3.419, 7.694], [9.9, 5.67, 8.396], [3.177, 9.261, 12.196], [5.879, 8.246, 12.804], [10.489, 1.35, 7.679], [3.357, 1.663, 6.399], [2.317, 6.94, 10.886], [8.288, 2.269, 6.759], [3.187, 2.161, 18.162], [7.179, 8.306, 11.858], [3.065, 5.559, 11.262], [8.134, 8.473, 10.586], [9.252, 4.658, 5.909], [2.946, 2.609, 7.68], [0.332, 9.541, 6.248], [3.273, 9.922, 13.694], [2.288, 4.052, 8.008], [7.985, 3.82, 6.441], [8.599, 2.178, 9.395], [7.79, 2.856, 10.595], [4.647, 9.438, 7.48], [2.736, 9.61, 9.461], [0.233, 6.815, 6.226], [1.908, 10.267, 8.198], [6.268, 4.406, 8.684], [8.918, 1.454, 7.997], [4.84, 5.424, 6.077], [2.379, 3.996, 11.12], [10.433, 8.205, 8.475], [2.669, 7.979, 9.672], [6.509, 3.733, 10.125], [7.622, 9.087, 7.754], [9.168, 7.247, 10.532], [4.16, 0.255, 6.627], [5.475, 5.844, 8.651], [10.031, 3.266, 12.219], [4.175, 7.852, 7.233], [10.364, 5.351, 6.864], [8.543, 8.26, 6.701], [1.026, 4.237, 7.007], [4.448, 9.712, 14.853], [4.836, 0.578, 15.659], [4.233, 2.712, 5.483], [7.435, 1.588, 11.555], [5.255, 3.833, 6.098], [7.833, 4.639, 18.899], [6.639, 0.817, 23.254], [6.786, 2.761, 19.188], [6.642, 4.316, 23.264], [1.388, 0.815, 23.255], [7.22, 2.51, 14.471], [2.684, 9.557, 22.886], [0.356, 2.602, 17.529], [6.499, 6.114, 19.197], [9.409, 2.565, 21.495], [3.458, 4.272, 15.932], [8.626, 4.255, 15.998], [8.612, 10.394, 19.031], [9.081, 7.817, 23.307], [6.687, 6.063, 21.302], [4.127, 4.143, 17.642], [5.414, 4.28, 19.672], [6.684, 9.566, 21.297], [1.168, 6.103, 19.073], [0.665, 0.831, 19.599], [5.1, 6.113, 17.677], [7.73, 7.563, 18.704], [6.688, 2.573, 21.3], [0.052, 5.786, 17.501], [9.472, 4.119, 17.812], [1.436, 6.061, 21.302], [2.686, 2.56, 22.888], [6.64, 7.818, 23.256], [7.332, 0.539, 14.861], [5.743, 0.891, 19.546], [7.935, 9.563, 22.881], [4.156, 9.559, 21.495], [0.022, 0.814, 21.781], [7.936, 2.563, 22.885], [5.644, 2.644, 17.534], [7.936, 6.064, 22.888], [2.685, 6.058, 22.89], [0.021, 7.814, 21.782], [3.829, 7.811, 23.312], [4.642, 0.797, 17.783], [3.834, 4.309, 23.314], [5.74, 9.507, 17.674], [5.27, 7.811, 21.785], [0.268, 7.848, 19.7], [4.158, 6.061, 21.502], [9.509, 0.699, 17.438], [1.388, 7.81, 23.258], [0.025, 4.314, 21.785], [2.55, 4.572, 18.855], [1.364, 9.442, 19.002], [9.08, 0.811, 23.306], [9.407, 9.565, 21.489], [5.303, 7.835, 19.682], [3.828, 0.806, 23.308], [1.438, 2.57, 21.301], [5.71, 6.965, 13.65], [0.123, 4.244, 19.663], [3.294, 9.894, 18.446], [4.266, 8.048, 17.808], [5.275, 4.313, 21.789], [4.009, 8.518, 15.828], [1.516, 2.674, 19.138], [2.415, 7.498, 18.3], [4.161, 2.563, 21.501], [1.434, 9.562, 21.298], [9.084, 4.312, 23.308], [5.27, 0.811, 21.782], [0.499, 9.869, 17.324], [7.042, 9.351, 19.2], [1.391, 4.313, 23.263], [8.04, 10.164, 16.409], [9.408, 6.064, 21.498], [8.123, 7.22, 15.594], [5.28, 4.259, 13.258], [5.896, 9.532, 14.003], [1.828, 6.399, 14.919], [8.413, 2.314, 18.197], [2.019, 2.121, 14.519]]}, "run_times": ["melt and quench of 2 cells with the learned potential PET-MAD, 64 runs (150 atoms): 2,106 to 4,467 s each on 4 vCPUs (AMD EPYC, Intel Xeon).", "r²SCAN relaxation, 127 runs (150 atoms): 109 to 1,030 s each on 16 vCPUs (AMD EPYC, Intel Xeon).", "HSE06 single point, 4 runs (150 atoms): 405 to 669 s each on 16 vCPUs (AMD EPYC, Intel Xeon)."]}